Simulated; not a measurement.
{"formula": "La4Ni3O10", "space_group": "I4/mmm", "property": "electron–phonon coupling and superconductivity", "method": {"name": "An attempt at harmonic phonons and their coupling to the electrons by linear response in r²SCAN, without spin–orbit coupling", "program": "dft", "known_error": "In our tests, several metals that have been made had an imaginary phonon in PBEsol, and of the 48 that didn't, three had one in r²SCAN."}, "notes": ["The run wasn't on the structure given, but on the one to which it relaxes again in r²SCAN without moments.", "The remaining notes are on the crystal's structure and ground state.", "A measured crystal that otherwise matches it is reported with a distortion to a lower symmetry, which the calculated one lacks.", "A real form can lie above another if it is made at high pressure or temperature. DFT can also misrank two forms, as r²SCAN puts rutile above anatase, and hcp Co above bcc.", "Without a U, r²SCAN can turn an insulating oxide or halide with moments into a metal.", "r²SCAN can give a metal moments that are too large, or that the real one lacks, and can choose the wrong order."], "caution": "The crystal's structure or ground state is in some doubt; see the notes after the results.", "values": {"electron_phonon_coupling_lambda": null, "superconducting_temperature_K": null}, "structure": {"cell": {"a": 3.827, "c": 27.973}, "sites": [["La", "4e", 0, 0, 0.3018], ["La", "4e", 0, 0, 0.4331], ["Ni", "2a", 0, 0, 0], ["Ni", "4e", 0, 0, 0.1393], ["O", "4c", 0, 0.5, 0], ["O", "4e", 0, 0, 0.0683], ["O", "4e", 0, 0, 0.2163], ["O", "8g", 0, 0.5, 0.139]], "relaxed_in": "r²SCAN", "starting_structure": "a calculated one from the Materials Project"}, "ground_state": {"method": "r²SCAN", "program": "dft", "energy_above_hull_meV_per_atom": 10, "magnetic_order": "ferrimagnetic", "kind_of_order_is_decided_in_this_method": false}, "notes_on_the_results": {"notes": ["No value is given. The ground state has moments, which a run in PBEsol didn't keep, and this calculation is of the crystal without them.", "In r²SCAN it has an imaginary harmonic phonon, of 7.4i meV at q = (0.4, 0.4, 0) in the reciprocal axes of the cell that is given. The crystal may distort, or be held by its atoms' own motion, or the functional may be wrong. In that phonon, O has 100% of the atoms' mean square displacement. That displacement is 99% in the plane of a and b. Of the mean square motion between O and its nearest neighbours (Ni), nearly all is across the bonds. The run stops at the first phonon past about 2.5i meV, so any that it hadn't reached may be more strongly imaginary. There were 2 runs, in which the phonons' mesh, the k-points and the Fermi surface's mesh stood for supercells of the following widths. At 11, 34 and 92 Å, some phonons came out imaginary between the calculated wavevectors. At 19, 38 and 114 Å, a calculated phonon was imaginary, at 7.4i meV.", "The remaining notes are on the crystal's structure and ground state.", "The crystal lies 10 meV per atom above another structure of this formula, a measured one (COD 1521522) in space group Cmce.", "The magnetic order is undecided, since most of the net moment is that of Ni spins, alone or in chains or layers, on which the other spins' couplings largely cancel, and no order was obtained that differs only in that these alternate.", "The Ni ions lie on a symmetry axis and, by a rough count from the net moment, may have their d level partly filled, and no run started from a Jahn–Teller distortion that alternates from ion to ion. So r²SCAN could have missed a gap that needs such a distortion, or an order of the orbitals or charges.", "In its magnetic order, a distortion shifts atoms by up to 0.02 Å, which is averaged out in the structure that is given."]}, "run_times": {"this_property": ["r²SCAN single point, 2 runs (17 atoms): 10 s (49 k-points) and 37 s (484 k-points) on 4 vCPUs (AMD EPYC).", "r²SCAN relaxation (17 atoms, 200 k-points, 6 steps): 18 s on 16 vCPUs (AMD EPYC).", "r²SCAN DFPT electron–phonon coupling with its ground state, Boltzmann resistivity and Eliashberg equations, stopped early after an imaginary phonon, 2 runs (17 atoms): 6.5 h (243 k-points, 9-point q-mesh) and 6.8 h (200 k-points, 25-point q-mesh) on 60 vCPUs (Intel Xeon).", "Together these used 799 vCPU-hours."]}}